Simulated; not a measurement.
{"material": "amorphous B₀.₈Si₀.₂O₁.₆ on 4H-SiC", "family": "amorphous insulators on GaN and silicon carbide", "design": {"channel": "4H-SiC", "host": "B", "guest": "Si", "share": 0.2, "nitrogen": 0}, "what": "one periodic stack of amorphous B₀.₈Si₀.₂O₁.₆ and 4H-SiC(0001), with two interfaces", "formula": "B36C120H24O84Si129", "method": "Quenched from the melt with the learned potential PET-MAD, and partly relaxed in r²SCAN with the channel's inner planes held. The barriers use this stack's line-up, HSE06 edges for the channel, and dielectric-dependent PBE0 edges for the vibrating glass. The channel is two mirrored halves, whose backs are capped with hydrogen and face each other across a gap.", "check_against_measurements": {"summary": "Barriers for holes were compared with 18 photoemission values from three groups, mostly of simple oxides on GaN. A change of insulator within one group's values was 0.63 eV off, against 1.03 eV for predicting no change, but among the metal oxides alone it was hardly better than predicting no change. Barriers for electrons failed the same check (1.6 eV off, no better than no change), and oxynitrides, the interface's own dipole and the other properties are unchecked.", "properties": {"barrier for holes": {"bar": "missed, with an error in a change of 0.63 eV, where 0.5 was allowed and predicting no change gives 1.03", "least_change_taken_as_resolved": "0.65 eV"}}, "failed": {"barrier for electrons": "an error in a change of 1.63 eV, against a bar of 0.50 and 1.60 for predicting no change"}}, "known_limit": "Against 12 measured cases on GaN and SiC, ten of this method's conduction edges were within about 0.8 eV, as often high as low. MgO's was about 3 eV too low, and that of an oxide of Al and Ti 1.5 eV too high. So a change in the barrier for electrons between insulators was no better than predicting none.", "caveats": ["By our own rule, a cell is partly crystallised if its cations' strongest Bragg peak is over half a perfect crystal's. Glassy ones have 0.15 to 0.4 of it, and some lie between.", "The hybrid's gaps of these glasses can miss those of real films by about 2 eV either way. Silica's is 9.9 eV against a measured 8.9 (Afanas'ev and Stesmans, 2000), and MgO's barriers on GaN are 2.3 eV for holes and 0.1 for electrons, against a measured 1.2 and 2.8 (Supardan and colleagues, 2019)."], "quench_ps": 13.8, "partly_crystallised": false, "strongest_bragg_peak_of_the_cations": 0.142, "barriers_ev": {"electrons": 3.461, "holes": 3.787}, "r2scan_gap_at_one_k_point_ev": 3.15, "largest_force_left_ev_angstrom": 0.184, "structure_from_learned_potential": {"lattice_angstrom": [[9.228, 5.328, 0.0], [-9.228, 5.328, 0.0], [0.0, 0.0, 46.332]], "sites_fractional": [["Si", 0.0011, 0.5012, 0.5905], ["Si", 0.1586, 0.8341, 0.5906], ["Si", 0.9953, 0.0024, 0.5898], ["Si", 0.1666, 0.3333, 0.5923], ["Si", 0.3235, 0.6652, 0.5922], ["Si", 0.3308, 0.169, 0.59], ["Si", 0.5003, 0.5016, 0.5911], ["Si", 0.6664, 0.8366, 0.591], ["Si", 0.4968, 0.0039, 0.5941], ["Si", 0.6628, 0.3431, 0.5933], ["Si", 0.8379, 0.6725, 0.5903], ["Si", 0.8325, 0.1672, 0.5918], ["C", 0.1634, 0.6698, 0.5769], ["C", 0.3305, 0.9998, 0.5787], ["C", 0.1639, 0.1678, 0.5775], ["C", 0.3325, 0.502, 0.5789], ["C", 0.4955, 0.8342, 0.5801], ["C", 0.4978, 0.3351, 0.5771], ["C", 0.6673, 0.669, 0.5782], ["C", 0.8298, 0.0022, 0.5762], ["C", 0.6648, 0.1723, 0.5806], ["C", 0.8328, 0.5016, 0.5784], ["C", 0.9982, 0.8383, 0.5762], ["C", 0.9997, 0.3331, 0.5783], ["Si", 0.1662, 0.6674, 0.5367], ["Si", 0.3331, 0.9996, 0.5374], ["Si", 0.166, 0.1671, 0.5369], ["Si", 0.333, 0.5002, 0.5376], ["Si", 0.4989, 0.8337, 0.538], ["Si", 0.5, 0.3336, 0.5369], ["Si", 0.6669, 0.6672, 0.5372], ["Si", 0.8327, 0.0004, 0.5365], ["Si", 0.6661, 0.1678, 0.5382], ["Si", 0.8329, 0.4998, 0.5373], ["Si", 0.9997, 0.8342, 0.5363], ["Si", 1.0, 0.3328, 0.5373], ["C", 0.1667, 0.5, 0.5237], ["C", 0.3333, 0.8333, 0.5237], ["C", 0.1667, 1.0, 0.5237], ["C", 0.3333, 0.3333, 0.5237], ["C", 0.5, 0.6667, 0.5237], ["C", 0.5, 0.1667, 0.5237], ["C", 0.6667, 0.5, 0.5237], ["C", 0.8333, 0.8333, 0.5237], ["C", 0.6667, 1.0, 0.5237], ["C", 0.8333, 0.3333, 0.5237], ["C", 0.0, 0.6667, 0.5237], ["C", 0.0, 0.1667, 0.5237], ["Si", 0.1667, 0.5, 0.4828], ["Si", 0.3333, 0.8333, 0.4828], ["Si", 0.1667, 1.0, 0.4828], ["Si", 0.3333, 0.3333, 0.4828], ["Si", 0.5, 0.6667, 0.4828], ["Si", 0.5, 0.1667, 0.4828], ["Si", 0.6667, 0.5, 0.4828], ["Si", 0.8333, 0.8333, 0.4828], ["Si", 0.6667, 1.0, 0.4828], ["Si", 0.8333, 0.3333, 0.4828], ["Si", 0.0, 0.6667, 0.4828], ["Si", 0.0, 0.1667, 0.4828], ["C", 0.1667, 0.6667, 0.4692], ["C", 0.3333, 0.0, 0.4692], ["C", 0.1667, 0.1667, 0.4692], ["C", 0.3333, 0.5, 0.4692], ["C", 0.5, 0.8333, 0.4692], ["C", 0.5, 0.3333, 0.4692], ["C", 0.6667, 0.6667, 0.4692], ["C", 0.8333, 0.0, 0.4692], ["C", 0.6667, 0.1667, 0.4692], ["C", 0.8333, 0.5, 0.4692], ["C", 0.0, 0.8333, 0.4692], ["C", 0.0, 0.3333, 0.4692], ["Si", 0.1667, 0.6667, 0.4284], ["Si", 0.3333, 0.0, 0.4284], ["Si", 0.1667, 0.1667, 0.4284], ["Si", 0.3333, 0.5, 0.4284], ["Si", 0.5, 0.8333, 0.4284], ["Si", 0.5, 0.3333, 0.4284], ["Si", 0.6667, 0.6667, 0.4284], ["Si", 0.8333, 0.0, 0.4284], ["Si", 0.6667, 0.1667, 0.4284], ["Si", 0.8333, 0.5, 0.4284], ["Si", 0.0, 0.8333, 0.4284], ["Si", 0.0, 0.3333, 0.4284], ["C", 1.0, 0.5, 0.415], ["C", 0.1667, 0.8333, 0.415], ["C", 0.0, 0.0, 0.415], ["C", 0.1667, 0.3333, 0.415], ["C", 0.3333, 0.6667, 0.415], ["C", 0.3333, 0.1667, 0.415], ["C", 0.5, 0.5, 0.415], ["C", 0.6667, 0.8333, 0.415], ["C", 0.5, 1.0, 0.415], ["C", 0.6667, 0.3333, 0.415], ["C", 0.8333, 0.6667, 0.415], ["C", 0.8333, 0.1667, 0.415], ["Si", 1.0, 0.5, 0.3741], ["Si", 0.1667, 0.8333, 0.3741], ["Si", 0.0, 0.0, 0.3741], ["Si", 0.1667, 0.3333, 0.3741], ["Si", 0.3333, 0.6667, 0.3741], ["Si", 0.3333, 0.1667, 0.3741], ["Si", 0.5, 0.5, 0.3741], ["Si", 0.6667, 0.8333, 0.3741], ["Si", 0.5, 1.0, 0.3741], ["Si", 0.6667, 0.3333, 0.3741], ["Si", 0.8333, 0.6667, 0.3741], ["Si", 0.8333, 0.1667, 0.3741], ["C", 0.1667, 0.6667, 0.3605], ["C", 0.3333, 0.0, 0.3605], ["C", 0.1667, 0.1667, 0.3605], ["C", 0.3333, 0.5, 0.3605], ["C", 0.5, 0.8333, 0.3605], ["C", 0.5, 0.3333, 0.3605], ["C", 0.6667, 0.6667, 0.3605], ["C", 0.8333, 0.0, 0.3605], ["C", 0.6667, 0.1667, 0.3605], ["C", 0.8333, 0.5, 0.3605], ["C", 0.0, 0.8333, 0.3605], ["C", 0.0, 0.3333, 0.3605], ["H", 0.1667, 0.6667, 0.3374], ["H", 0.3333, 0.0, 0.3374], ["H", 0.1667, 0.1667, 0.3374], ["H", 0.3333, 0.5, 0.3374], ["H", 0.5, 0.8333, 0.3374], ["H", 0.5, 0.3333, 0.3374], ["H", 0.6667, 0.6667, 0.3374], ["H", 0.8333, 0.0, 0.3374], ["H", 0.6667, 0.1667, 0.3374], ["H", 0.8333, 0.5, 0.3374], ["H", 0.0, 0.8333, 0.3374], ["H", 0.0, 0.3333, 0.3374], ["Si", 0.0009, 0.5004, 0.0018], ["Si", 0.1582, 0.8312, 0.9975], ["Si", 0.0042, 0.008, 0.0017], ["Si", 0.167, 0.3375, 0.0016], ["Si", 0.3335, 0.6689, 0.0], ["Si", 0.3318, 0.1719, 0.998], ["Si", 0.5004, 0.5021, 0.0014], ["Si", 0.6789, 0.8356, 0.9975], ["Si", 0.5065, 0.0057, 0.9984], ["Si", 0.6646, 0.3358, 0.0006], ["Si", 0.8293, 0.6619, 0.0016], ["Si", 0.8291, 0.1699, 0.0008], ["C", 0.1676, 0.6713, 0.0136], ["C", 0.3319, 0.0004, 0.0099], ["C", 0.1701, 0.1723, 0.0143], ["C", 0.3346, 0.5036, 0.0142], ["C", 0.506, 0.8358, 0.0106], ["C", 0.4977, 0.3335, 0.0139], ["C", 0.667, 0.6687, 0.0143], ["C", 0.8344, 0.004, 0.0132], ["C", 0.6646, 0.1702, 0.0144], ["C", 0.8339, 0.4987, 0.0146], ["C", 0.9967, 0.8344, 0.013], ["C", 0.9984, 0.3326, 0.0145], ["Si", 0.167, 0.6682, 0.0543], ["Si", 0.333, 0.0, 0.0529], ["Si", 0.1679, 0.1681, 0.0547], ["Si", 0.3337, 0.5007, 0.0547], ["Si", 0.5016, 0.8337, 0.0532], ["Si", 0.4991, 0.3327, 0.0544], ["Si", 0.6666, 0.6676, 0.0546], ["Si", 0.833, 0.0003, 0.0542], ["Si", 0.666, 0.1675, 0.0547], ["Si", 0.8333, 0.4994, 0.0549], ["Si", 0.9996, 0.8332, 0.0542], ["Si", 0.9994, 0.3328, 0.0549], ["C", 0.1667, 0.5, 0.0678], ["C", 0.3333, 0.8333, 0.0678], ["C", 0.1667, 1.0, 0.0678], ["C", 0.3333, 0.3333, 0.0678], ["C", 0.5, 0.6667, 0.0678], ["C", 0.5, 0.1667, 0.0678], ["C", 0.6667, 0.5, 0.0678], ["C", 0.8333, 0.8333, 0.0678], ["C", 0.6667, 1.0, 0.0678], ["C", 0.8333, 0.3333, 0.0678], ["C", 0.0, 0.6667, 0.0678], ["C", 0.0, 0.1667, 0.0678], ["Si", 0.1667, 0.5, 0.1087], ["Si", 0.3333, 0.8333, 0.1087], ["Si", 0.1667, 1.0, 0.1087], ["Si", 0.3333, 0.3333, 0.1087], ["Si", 0.5, 0.6667, 0.1087], ["Si", 0.5, 0.1667, 0.1087], ["Si", 0.6667, 0.5, 0.1087], ["Si", 0.8333, 0.8333, 0.1087], ["Si", 0.6667, 1.0, 0.1087], ["Si", 0.8333, 0.3333, 0.1087], ["Si", 0.0, 0.6667, 0.1087], ["Si", 0.0, 0.1667, 0.1087], ["C", 0.1667, 0.6667, 0.1223], ["C", 0.3333, 0.0, 0.1223], ["C", 0.1667, 0.1667, 0.1223], ["C", 0.3333, 0.5, 0.1223], ["C", 0.5, 0.8333, 0.1223], ["C", 0.5, 0.3333, 0.1223], ["C", 0.6667, 0.6667, 0.1223], ["C", 0.8333, 0.0, 0.1223], ["C", 0.6667, 0.1667, 0.1223], ["C", 0.8333, 0.5, 0.1223], ["C", 0.0, 0.8333, 0.1223], ["C", 0.0, 0.3333, 0.1223], ["Si", 0.1667, 0.6667, 0.163], ["Si", 0.3333, 0.0, 0.163], ["Si", 0.1667, 0.1667, 0.163], ["Si", 0.3333, 0.5, 0.163], ["Si", 0.5, 0.8333, 0.163], ["Si", 0.5, 0.3333, 0.163], ["Si", 0.6667, 0.6667, 0.163], ["Si", 0.8333, 0.0, 0.163], ["Si", 0.6667, 0.1667, 0.163], ["Si", 0.8333, 0.5, 0.163], ["Si", 0.0, 0.8333, 0.163], ["Si", 0.0, 0.3333, 0.163], ["C", 1.0, 0.5, 0.1765], ["C", 0.1667, 0.8333, 0.1765], ["C", 0.0, 0.0, 0.1765], ["C", 0.1667, 0.3333, 0.1765], ["C", 0.3333, 0.6667, 0.1765], ["C", 0.3333, 0.1667, 0.1765], ["C", 0.5, 0.5, 0.1765], ["C", 0.6667, 0.8333, 0.1765], ["C", 0.5, 1.0, 0.1765], ["C", 0.6667, 0.3333, 0.1765], ["C", 0.8333, 0.6667, 0.1765], ["C", 0.8333, 0.1667, 0.1765], ["Si", 1.0, 0.5, 0.2174], ["Si", 0.1667, 0.8333, 0.2174], ["Si", 0.0, 0.0, 0.2174], ["Si", 0.1667, 0.3333, 0.2174], ["Si", 0.3333, 0.6667, 0.2174], ["Si", 0.3333, 0.1667, 0.2174], ["Si", 0.5, 0.5, 0.2174], ["Si", 0.6667, 0.8333, 0.2174], ["Si", 0.5, 1.0, 0.2174], ["Si", 0.6667, 0.3333, 0.2174], ["Si", 0.8333, 0.6667, 0.2174], ["Si", 0.8333, 0.1667, 0.2174], ["C", 0.1667, 0.6667, 0.231], ["C", 0.3333, 0.0, 0.231], ["C", 0.1667, 0.1667, 0.231], ["C", 0.3333, 0.5, 0.231], ["C", 0.5, 0.8333, 0.231], ["C", 0.5, 0.3333, 0.231], ["C", 0.6667, 0.6667, 0.231], ["C", 0.8333, 0.0, 0.231], ["C", 0.6667, 0.1667, 0.231], ["C", 0.8333, 0.5, 0.231], ["C", 0.0, 0.8333, 0.231], ["C", 0.0, 0.3333, 0.231], ["H", 0.1667, 0.6667, 0.2541], ["H", 0.3333, 0.0, 0.2541], ["H", 0.1667, 0.1667, 0.2541], ["H", 0.3333, 0.5, 0.2541], ["H", 0.5, 0.8333, 0.2541], ["H", 0.5, 0.3333, 0.2541], ["H", 0.6667, 0.6667, 0.2541], ["H", 0.8333, 0.0, 0.2541], ["H", 0.6667, 0.1667, 0.2541], ["H", 0.8333, 0.5, 0.2541], ["H", 0.0, 0.8333, 0.2541], ["H", 0.0, 0.3333, 0.2541], ["B", 0.8301, 0.8856, 0.9418], ["B", 0.1395, 0.4777, 0.7802], ["O", 0.3183, 0.1482, 0.7845], ["O", 0.6217, 0.4942, 0.6702], ["O", 0.6483, 0.5148, 0.9179], ["O", 0.8317, 0.9936, 0.6738], ["O", 0.1823, 0.3266, 0.7205], ["O", 0.2304, 0.6023, 0.7659], ["O", 0.3094, 0.6451, 0.9648], ["O", 0.5277, 0.5647, 0.7105], ["B", 0.7786, 0.6631, 0.8109], ["B", 0.6768, 0.116, 0.9505], ["O", 0.1599, 0.8066, 0.7008], ["B", 0.7237, 0.079, 0.8194], ["O", 0.6911, 0.4693, 0.7446], ["O", 0.9883, 0.8749, 0.7145], ["B", 0.1656, 0.8802, 0.8798], ["O", 0.168, 0.36, 0.9663], ["O", 0.6538, 0.3774, 0.6282], ["O", 0.1562, 0.9233, 0.8061], ["O", 0.8379, 0.1704, 0.8027], ["B", 0.6159, 0.1429, 0.8561], ["O", 0.1724, 0.4751, 0.809], ["O", 0.2678, 0.3222, 0.8033], ["O", 0.6909, 0.7411, 0.6788], ["O", 0.1288, 0.6327, 0.6665], ["O", 0.7561, 0.3161, 0.7682], ["B", 0.378, 0.9293, 0.7444], ["O", 0.5821, 0.095, 0.6843], ["O", 0.6884, 0.8591, 0.626], ["O", 0.6818, 0.2773, 0.7186], ["B", 0.1503, 0.5939, 0.6399], ["O", 0.3402, 0.0768, 0.6685], ["O", 0.7871, 0.1095, 0.7477], ["Si", 0.8549, 0.2411, 0.7713], ["O", 0.9814, 0.6269, 0.9195], ["O", 0.0198, 0.4971, 0.9669], ["B", 0.3584, 0.5528, 0.8683], ["O", 0.1718, 0.3312, 0.6274], ["O", 0.3599, 0.8405, 0.6723], ["O", 0.2548, 0.8322, 0.8694], ["O", 0.8646, 0.688, 0.6253], ["B", 0.249, 0.4168, 0.8205], ["O", 0.5087, 0.164, 0.8667], ["O", 0.2474, 0.2363, 0.6668], ["O", 0.1999, 0.4275, 0.6739], ["O", 0.8058, 0.1704, 0.9658], ["B", 0.288, 0.2178, 0.9362], ["O", 0.7332, 0.9018, 0.7195], ["O", 0.394, 0.2979, 0.9171], ["B", 0.2559, 0.253, 0.7251], ["O", 0.8877, 0.0236, 0.9292], ["O", 0.4366, 0.5459, 0.8914], ["O", 0.3228, 0.1851, 0.9629], ["B", 0.7498, 0.8742, 0.6915], ["O", 0.7126, 0.7443, 0.8142], ["O", 0.3999, 0.3275, 0.7307], ["Si", 0.657, 0.4964, 0.9522], ["O", 0.5165, 0.5011, 0.6263], ["B", 0.7613, 0.2216, 0.9001], ["B", 0.7084, 0.3507, 0.744], ["B", 0.2073, 0.3307, 0.6557], ["O", 0.8379, 0.1456, 0.6269], ["O", 0.5324, 0.3936, 0.867], ["B", 0.2103, 0.4426, 0.7037], ["O", 0.2852, 0.6486, 0.6269], ["O", 0.9358, 0.961, 0.8243], ["O", 0.2892, 0.9234, 0.7664], ["B", 0.2784, 0.6575, 0.7392], ["Si", 0.5003, 0.4388, 0.8982], ["O", 0.3774, 0.2168, 0.8327], ["B", 0.0471, 0.0063, 0.7277], ["Si", 0.0271, 0.8763, 0.8286], ["O", 0.0216, 0.3672, 0.7669], ["O", 0.4761, 0.0587, 0.7324], ["O", 0.0842, 0.9098, 0.8616], ["O", 0.5309, 0.5335, 0.7612], ["O", 0.62, 0.1124, 0.8277], ["O", 0.3318, 0.1792, 0.6245], ["B", 0.5789, 0.1388, 0.7121], ["B", 0.0474, 0.8265, 0.6942], ["O", 0.1231, 0.8152, 0.9626], ["O", 0.977, 0.0004, 0.6254], ["B", 0.6022, 0.4601, 0.6417], ["B", 0.6474, 0.519, 0.768], ["B", 0.9934, 0.7703, 0.6398], ["O", 0.7303, 0.1651, 0.8729], ["O", 0.8727, 0.359, 0.9039], ["B", 0.826, 0.016, 0.7366], ["O", 0.8957, 0.811, 0.9317], ["O", 0.5436, 0.0297, 0.9638], ["B", 0.0246, 0.0841, 0.9404], ["O", 0.72, 0.8377, 0.9625], ["O", 0.8033, 0.6244, 0.9673], ["Si", 0.036, 0.788, 0.9317], ["O", 0.1576, 0.8986, 0.909], ["O", 0.3693, 0.8028, 0.7353], ["O", 0.2436, 0.5748, 0.7144], ["O", 0.6565, 0.351, 0.965], ["B", 0.2201, 0.7575, 0.6804], ["O", 0.3427, 0.6721, 0.8663], ["O", 0.9826, 0.7967, 0.6678], ["O", 0.4935, 0.0154, 0.6293], ["B", 0.4889, 0.4736, 0.7335], ["B", 0.4712, 0.2586, 0.8549], ["Si", 0.1635, 0.5007, 0.9532], ["B", 0.2283, 0.6934, 0.8686], ["B", 0.3224, 0.2324, 0.8074], ["O", 0.1898, 0.1053, 0.725], ["B", 0.7878, 0.8877, 0.8221], ["O", 0.5181, 0.5027, 0.9662], ["O", 0.9608, 0.0403, 0.7438], ["O", 0.0282, 0.0291, 0.9673], ["Si", 0.8332, 0.9988, 0.6393], ["Si", 0.0161, 0.5141, 0.9029], ["O", 0.087, 0.5789, 0.8718], ["B", 0.3041, 0.1618, 0.6532], ["O", 0.1276, 0.8269, 0.6259], ["O", 0.3052, 0.4455, 0.8479], ["O", 0.0229, 0.5071, 0.6253], ["O", 0.1492, 0.1703, 0.9265], ["B", 0.6122, 0.5987, 0.6865], ["O", 0.1454, 0.4993, 0.9192], ["O", 0.9103, 0.7049, 0.8233], ["O", 0.7154, 0.5436, 0.7938], ["B", 0.2586, 0.0011, 0.7854], ["O", 0.6749, 0.1385, 0.922], ["O", 0.7055, 0.9491, 0.8275], ["Si", 0.4457, 0.0083, 0.663]]}, "structure_after_r2scan": {"lattice_angstrom": [[9.228, 5.328, 0.0], [-9.228, 5.328, 0.0], [0.0, 0.0, 46.332]], "sites_fractional": [["Si", 0.0025, 0.4986, 0.5903], ["Si", 0.1611, 0.8315, 0.5902], ["Si", 0.9971, 0.9998, 0.5898], ["Si", 0.1689, 0.3299, 0.5925], ["Si", 0.3254, 0.6622, 0.5917], ["Si", 0.3334, 0.1658, 0.5899], ["Si", 0.5023, 0.4992, 0.5912], ["Si", 0.6678, 0.8345, 0.5911], ["Si", 0.4975, 0.9992, 0.5931], ["Si", 0.6646, 0.3398, 0.5928], ["Si", 0.8402, 0.6704, 0.5908], ["Si", 0.8338, 0.1647, 0.5918], ["C", 0.1649, 0.6673, 0.5766], ["C", 0.332, 0.9974, 0.5782], ["C", 0.1662, 0.1652, 0.5776], ["C", 0.3341, 0.4991, 0.579], ["C", 0.497, 0.831, 0.5796], ["C", 0.4991, 0.3329, 0.577], ["C", 0.6692, 0.6673, 0.5786], ["C", 0.8314, 0.0001, 0.5763], ["C", 0.6661, 0.1693, 0.5805], ["C", 0.8346, 0.4998, 0.5783], ["C", 0.9999, 0.8361, 0.5763], ["C", 0.0014, 0.3307, 0.5785], ["Si", 0.1665, 0.6671, 0.5367], ["Si", 0.3331, 0.999, 0.5372], ["Si", 0.1663, 0.1665, 0.537], ["Si", 0.3334, 0.4996, 0.5376], ["Si", 0.4991, 0.8328, 0.5378], ["Si", 0.5, 0.3333, 0.5369], ["Si", 0.6674, 0.667, 0.5374], ["Si", 0.833, 0.0, 0.5365], ["Si", 0.6665, 0.1675, 0.5382], ["Si", 0.8334, 0.4997, 0.5373], ["Si", 0.9998, 0.8338, 0.5364], ["Si", 0.0003, 0.3323, 0.5374], ["C", 0.1667, 0.5, 0.5237], ["C", 0.3333, 0.8333, 0.5237], ["C", 0.1667, 1.0, 0.5237], ["C", 0.3333, 0.3333, 0.5237], ["C", 0.5, 0.6667, 0.5237], ["C", 0.5, 0.1667, 0.5237], ["C", 0.6667, 0.5, 0.5237], ["C", 0.8333, 0.8333, 0.5237], ["C", 0.6667, 1.0, 0.5237], ["C", 0.8333, 0.3333, 0.5237], ["C", 0.0, 0.6667, 0.5237], ["C", 0.0, 0.1667, 0.5237], ["Si", 0.1667, 0.5, 0.4828], ["Si", 0.3333, 0.8333, 0.4828], ["Si", 0.1667, 1.0, 0.4828], ["Si", 0.3333, 0.3333, 0.4828], ["Si", 0.5, 0.6667, 0.4828], ["Si", 0.5, 0.1667, 0.4828], ["Si", 0.6667, 0.5, 0.4828], ["Si", 0.8333, 0.8333, 0.4828], ["Si", 0.6667, 1.0, 0.4828], ["Si", 0.8333, 0.3333, 0.4828], ["Si", 0.0, 0.6667, 0.4828], ["Si", 0.0, 0.1667, 0.4828], ["C", 0.1667, 0.6667, 0.4692], ["C", 0.3333, 0.0, 0.4692], ["C", 0.1667, 0.1667, 0.4692], ["C", 0.3333, 0.5, 0.4692], ["C", 0.5, 0.8333, 0.4692], ["C", 0.5, 0.3333, 0.4692], ["C", 0.6667, 0.6667, 0.4692], ["C", 0.8333, 0.0, 0.4692], ["C", 0.6667, 0.1667, 0.4692], ["C", 0.8333, 0.5, 0.4692], ["C", 0.0, 0.8333, 0.4692], ["C", 0.0, 0.3333, 0.4692], ["Si", 0.1667, 0.6667, 0.4284], ["Si", 0.3333, 0.0, 0.4284], ["Si", 0.1667, 0.1667, 0.4284], ["Si", 0.3333, 0.5, 0.4284], ["Si", 0.5, 0.8333, 0.4284], ["Si", 0.5, 0.3333, 0.4284], ["Si", 0.6667, 0.6667, 0.4284], ["Si", 0.8333, 0.0, 0.4284], ["Si", 0.6667, 0.1667, 0.4284], ["Si", 0.8333, 0.5, 0.4284], ["Si", 0.0, 0.8333, 0.4284], ["Si", 0.0, 0.3333, 0.4284], ["C", 1.0, 0.5, 0.415], ["C", 0.1667, 0.8333, 0.415], ["C", 0.0, 0.0, 0.415], ["C", 0.1667, 0.3333, 0.415], ["C", 0.3333, 0.6667, 0.415], ["C", 0.3333, 0.1667, 0.415], ["C", 0.5, 0.5, 0.415], ["C", 0.6667, 0.8333, 0.415], ["C", 0.5, 1.0, 0.415], ["C", 0.6667, 0.3333, 0.415], ["C", 0.8333, 0.6667, 0.415], ["C", 0.8333, 0.1667, 0.415], ["Si", 1.0, 0.5, 0.3741], ["Si", 0.1667, 0.8333, 0.3741], ["Si", 0.0, 0.0, 0.3741], ["Si", 0.1667, 0.3333, 0.3741], ["Si", 0.3333, 0.6667, 0.3741], ["Si", 0.3333, 0.1667, 0.3741], ["Si", 0.5, 0.5, 0.3741], ["Si", 0.6667, 0.8333, 0.3741], ["Si", 0.5, 1.0, 0.3741], ["Si", 0.6667, 0.3333, 0.3741], ["Si", 0.8333, 0.6667, 0.3741], ["Si", 0.8333, 0.1667, 0.3741], ["C", 0.1667, 0.6667, 0.3605], ["C", 0.3333, 0.0, 0.3605], ["C", 0.1667, 0.1667, 0.3605], ["C", 0.3333, 0.5, 0.3605], ["C", 0.5, 0.8333, 0.3605], ["C", 0.5, 0.3333, 0.3605], ["C", 0.6667, 0.6667, 0.3605], ["C", 0.8333, 0.0, 0.3605], ["C", 0.6667, 0.1667, 0.3605], ["C", 0.8333, 0.5, 0.3605], ["C", 0.0, 0.8333, 0.3605], ["C", 0.0, 0.3333, 0.3605], ["H", 0.1667, 0.6667, 0.3374], ["H", 0.3333, 0.0, 0.3374], ["H", 0.1667, 0.1667, 0.3374], ["H", 0.3333, 0.5, 0.3374], ["H", 0.5, 0.8333, 0.3374], ["H", 0.5, 0.3333, 0.3374], ["H", 0.6667, 0.6667, 0.3374], ["H", 0.8333, 0.0, 0.3374], ["H", 0.6667, 0.1667, 0.3374], ["H", 0.8333, 0.5, 0.3374], ["H", 0.0, 0.8333, 0.3374], ["H", 0.0, 0.3333, 0.3374], ["Si", 0.0, 0.4979, 0.0019], ["Si", 0.1576, 0.8282, 0.9975], ["Si", 0.0048, 0.0061, 0.0016], ["Si", 0.1659, 0.3343, 0.0017], ["Si", 0.3321, 0.6654, 0.9996], ["Si", 0.3323, 0.1689, 0.9985], ["Si", 0.4996, 0.4997, 0.0017], ["Si", 0.6797, 0.8338, 0.9972], ["Si", 0.505, 0.0027, 0.9986], ["Si", 0.6644, 0.3336, 0.001], ["Si", 0.8294, 0.6604, 0.0019], ["Si", 0.8283, 0.1671, 0.0006], ["C", 0.1671, 0.6692, 0.0136], ["C", 0.3312, 0.9975, 0.0101], ["C", 0.1702, 0.1703, 0.0144], ["C", 0.3338, 0.5011, 0.0141], ["C", 0.5051, 0.8329, 0.0102], ["C", 0.4975, 0.3315, 0.0142], ["C", 0.6666, 0.6673, 0.0143], ["C", 0.8349, 0.0023, 0.0131], ["C", 0.664, 0.1678, 0.0144], ["C", 0.834, 0.4972, 0.0148], ["C", 0.997, 0.8329, 0.013], ["C", 0.9972, 0.33, 0.0146], ["Si", 0.1669, 0.6679, 0.0542], ["Si", 0.3328, 0.9993, 0.053], ["Si", 0.1679, 0.1679, 0.0547], ["Si", 0.3336, 0.5002, 0.0546], ["Si", 0.5014, 0.8329, 0.0531], ["Si", 0.499, 0.3323, 0.0545], ["Si", 0.6665, 0.6675, 0.0546], ["Si", 0.8331, 1.0, 0.0541], ["Si", 0.666, 0.1672, 0.0546], ["Si", 0.8334, 0.499, 0.0549], ["Si", 0.9995, 0.8329, 0.0541], ["Si", 0.9989, 0.332, 0.0548], ["C", 0.1667, 0.5, 0.0678], ["C", 0.3333, 0.8333, 0.0678], ["C", 0.1667, 1.0, 0.0678], ["C", 0.3333, 0.3333, 0.0678], ["C", 0.5, 0.6667, 0.0678], ["C", 0.5, 0.1667, 0.0678], ["C", 0.6667, 0.5, 0.0678], ["C", 0.8333, 0.8333, 0.0678], ["C", 0.6667, 1.0, 0.0678], ["C", 0.8333, 0.3333, 0.0678], ["C", 0.0, 0.6667, 0.0678], ["C", 0.0, 0.1667, 0.0678], ["Si", 0.1667, 0.5, 0.1087], ["Si", 0.3333, 0.8333, 0.1087], ["Si", 0.1667, 1.0, 0.1087], ["Si", 0.3333, 0.3333, 0.1087], ["Si", 0.5, 0.6667, 0.1087], ["Si", 0.5, 0.1667, 0.1087], ["Si", 0.6667, 0.5, 0.1087], ["Si", 0.8333, 0.8333, 0.1087], ["Si", 0.6667, 1.0, 0.1087], ["Si", 0.8333, 0.3333, 0.1087], ["Si", 0.0, 0.6667, 0.1087], ["Si", 0.0, 0.1667, 0.1087], ["C", 0.1667, 0.6667, 0.1223], ["C", 0.3333, 0.0, 0.1223], ["C", 0.1667, 0.1667, 0.1223], ["C", 0.3333, 0.5, 0.1223], ["C", 0.5, 0.8333, 0.1223], ["C", 0.5, 0.3333, 0.1223], ["C", 0.6667, 0.6667, 0.1223], ["C", 0.8333, 0.0, 0.1223], ["C", 0.6667, 0.1667, 0.1223], ["C", 0.8333, 0.5, 0.1223], ["C", 0.0, 0.8333, 0.1223], ["C", 0.0, 0.3333, 0.1223], ["Si", 0.1667, 0.6667, 0.163], ["Si", 0.3333, 0.0, 0.163], ["Si", 0.1667, 0.1667, 0.163], ["Si", 0.3333, 0.5, 0.163], ["Si", 0.5, 0.8333, 0.163], ["Si", 0.5, 0.3333, 0.163], ["Si", 0.6667, 0.6667, 0.163], ["Si", 0.8333, 0.0, 0.163], ["Si", 0.6667, 0.1667, 0.163], ["Si", 0.8333, 0.5, 0.163], ["Si", 0.0, 0.8333, 0.163], ["Si", 0.0, 0.3333, 0.163], ["C", 1.0, 0.5, 0.1765], ["C", 0.1667, 0.8333, 0.1765], ["C", 0.0, 0.0, 0.1765], ["C", 0.1667, 0.3333, 0.1765], ["C", 0.3333, 0.6667, 0.1765], ["C", 0.3333, 0.1667, 0.1765], ["C", 0.5, 0.5, 0.1765], ["C", 0.6667, 0.8333, 0.1765], ["C", 0.5, 1.0, 0.1765], ["C", 0.6667, 0.3333, 0.1765], ["C", 0.8333, 0.6667, 0.1765], ["C", 0.8333, 0.1667, 0.1765], ["Si", 1.0, 0.5, 0.2174], ["Si", 0.1667, 0.8333, 0.2174], ["Si", 0.0, 0.0, 0.2174], ["Si", 0.1667, 0.3333, 0.2174], ["Si", 0.3333, 0.6667, 0.2174], ["Si", 0.3333, 0.1667, 0.2174], ["Si", 0.5, 0.5, 0.2174], ["Si", 0.6667, 0.8333, 0.2174], ["Si", 0.5, 1.0, 0.2174], ["Si", 0.6667, 0.3333, 0.2174], ["Si", 0.8333, 0.6667, 0.2174], ["Si", 0.8333, 0.1667, 0.2174], ["C", 0.1667, 0.6667, 0.231], ["C", 0.3333, 0.0, 0.231], ["C", 0.1667, 0.1667, 0.231], ["C", 0.3333, 0.5, 0.231], ["C", 0.5, 0.8333, 0.231], ["C", 0.5, 0.3333, 0.231], ["C", 0.6667, 0.6667, 0.231], ["C", 0.8333, 0.0, 0.231], ["C", 0.6667, 0.1667, 0.231], ["C", 0.8333, 0.5, 0.231], ["C", 0.0, 0.8333, 0.231], ["C", 0.0, 0.3333, 0.231], ["H", 0.1667, 0.6667, 0.2541], ["H", 0.3333, 0.0, 0.2541], ["H", 0.1667, 0.1667, 0.2541], ["H", 0.3333, 0.5, 0.2541], ["H", 0.5, 0.8333, 0.2541], ["H", 0.5, 0.3333, 0.2541], ["H", 0.6667, 0.6667, 0.2541], ["H", 0.8333, 0.0, 0.2541], ["H", 0.6667, 0.1667, 0.2541], ["H", 0.8333, 0.5, 0.2541], ["H", 0.0, 0.8333, 0.2541], ["H", 0.0, 0.3333, 0.2541], ["B", 0.8363, 0.8844, 0.9416], ["B", 0.1758, 0.4484, 0.7777], ["O", 0.4548, 0.1784, 0.7811], ["O", 0.6335, 0.492, 0.6696], ["O", 0.6492, 0.5135, 0.9192], ["O", 0.8414, 0.9935, 0.6738], ["O", 0.2394, 0.3344, 0.7211], ["O", 0.2756, 0.5763, 0.7652], ["O", 0.3053, 0.6378, 0.9645], ["O", 0.5691, 0.5666, 0.7129], ["B", 0.9056, 0.707, 0.7963], ["B", 0.6731, 0.1046, 0.9504], ["O", 0.1726, 0.7865, 0.7022], ["B", 0.7542, 0.0574, 0.8173], ["O", 0.7834, 0.4759, 0.7326], ["O", 0.0286, 0.8896, 0.7134], ["B", 0.19, 0.8655, 0.88], ["O", 0.1642, 0.3526, 0.9662], ["O", 0.6583, 0.3733, 0.6277], ["O", 0.2568, 0.0066, 0.8068], ["O", 0.8609, 0.1848, 0.8057], ["B", 0.6375, 0.1199, 0.8537], ["O", 0.2072, 0.422, 0.8049], ["O", 0.3581, 0.3237, 0.7974], ["O", 0.7128, 0.7413, 0.6788], ["O", 0.1364, 0.6134, 0.6673], ["O", 0.7835, 0.304, 0.7639], ["B", 0.4219, 0.9216, 0.7447], ["O", 0.5948, 0.0737, 0.6808], ["O", 0.6902, 0.8575, 0.6261], ["O", 0.7317, 0.2519, 0.7135], ["B", 0.1535, 0.5848, 0.6396], ["O", 0.3475, 0.061, 0.6681], ["O", 0.8124, 0.0851, 0.753], ["Si", 0.8812, 0.2328, 0.7723], ["O", 0.9753, 0.6153, 0.9192], ["O", 0.0175, 0.4919, 0.9671], ["B", 0.3567, 0.5083, 0.8652], ["O", 0.1767, 0.3219, 0.6276], ["O", 0.3675, 0.8238, 0.6722], ["O", 0.2593, 0.7908, 0.8724], ["O", 0.8703, 0.6861, 0.6259], ["B", 0.3067, 0.3905, 0.8154], ["O", 0.5411, 0.1665, 0.8595], ["O", 0.248, 0.2151, 0.6662], ["O", 0.2239, 0.4189, 0.6741], ["O", 0.8026, 0.1639, 0.9655], ["B", 0.2969, 0.2052, 0.9361], ["O", 0.7732, 0.8982, 0.7206], ["O", 0.4067, 0.2735, 0.9168], ["B", 0.3087, 0.2582, 0.7267], ["O", 0.8968, 0.0225, 0.9287], ["O", 0.4219, 0.5054, 0.8907], ["O", 0.3273, 0.178, 0.9634], ["B", 0.7749, 0.8741, 0.6918], ["O", 0.8242, 0.7738, 0.7968], ["O", 0.4526, 0.3296, 0.7331], ["Si", 0.6574, 0.4942, 0.9531], ["O", 0.5199, 0.4961, 0.6265], ["B", 0.7597, 0.203, 0.9003], ["B", 0.7656, 0.341, 0.7366], ["B", 0.2169, 0.3173, 0.6554], ["O", 0.8399, 0.1428, 0.6269], ["O", 0.5745, 0.3955, 0.87], ["B", 0.2467, 0.4395, 0.7033], ["O", 0.2872, 0.6415, 0.6263], ["O", 0.004, 0.983, 0.8216], ["O", 0.3413, 0.9276, 0.7673], ["B", 0.3144, 0.6444, 0.7393], ["Si", 0.5078, 0.4197, 0.8988], ["O", 0.5594, 0.3277, 0.8216], ["B", 0.0923, 0.0166, 0.7279], ["Si", 0.1131, 0.9175, 0.8255], ["O", 0.0467, 0.3551, 0.765], ["O", 0.5206, 0.0448, 0.7309], ["O", 0.1519, 0.9304, 0.8593], ["O", 0.6337, 0.5295, 0.7595], ["O", 0.6333, 0.0531, 0.8286], ["O", 0.3426, 0.1701, 0.6244], ["B", 0.6138, 0.1184, 0.709], ["B", 0.0712, 0.8207, 0.6943], ["O", 0.1225, 0.8082, 0.9625], ["O", 0.9784, 0.996, 0.6253], ["B", 0.6083, 0.4564, 0.6412], ["B", 0.7656, 0.5394, 0.7573], ["B", 0.0011, 0.7639, 0.64], ["O", 0.7445, 0.1467, 0.8731], ["O", 0.8571, 0.3445, 0.9054], ["B", 0.8629, 0.0093, 0.7385], ["O", 0.9023, 0.8095, 0.9313], ["O", 0.5405, 0.024, 0.9639], ["B", 0.0332, 0.0815, 0.9401], ["O", 0.7257, 0.8377, 0.9622], ["O", 0.8034, 0.624, 0.9676], ["Si", 0.0373, 0.7781, 0.9313], ["O", 0.1611, 0.8811, 0.9082], ["O", 0.4033, 0.7902, 0.7367], ["O", 0.2727, 0.5707, 0.7134], ["O", 0.6574, 0.3489, 0.9654], ["B", 0.2298, 0.7367, 0.6813], ["O", 0.3129, 0.6071, 0.8616], ["O", 0.9988, 0.7848, 0.6686], ["O", 0.492, 0.9993, 0.6281], ["B", 0.5507, 0.4732, 0.7346], ["B", 0.5553, 0.2947, 0.8501], ["Si", 0.1592, 0.493, 0.9533], ["B", 0.2148, 0.6478, 0.8682], ["B", 0.4577, 0.2786, 0.8004], ["O", 0.2378, 0.1104, 0.7277], ["B", 0.8654, 0.9003, 0.8116], ["O", 0.517, 0.4987, 0.9665], ["O", 0.0052, 0.0509, 0.7436], ["O", 0.033, 0.0276, 0.9673], ["Si", 0.836, 0.9967, 0.6392], ["Si", 0.0037, 0.4965, 0.9034], ["O", 0.0684, 0.5469, 0.8712], ["B", 0.3101, 0.1455, 0.6527], ["O", 0.1334, 0.8216, 0.6256], ["O", 0.3486, 0.4157, 0.8438], ["O", 0.0247, 0.5041, 0.6252], ["O", 0.1597, 0.1636, 0.9261], ["B", 0.638, 0.5994, 0.6869], ["O", 0.1358, 0.4859, 0.9193], ["O", 0.0223, 0.75, 0.8142], ["O", 0.8748, 0.6005, 0.7768], ["B", 0.3521, 0.0373, 0.7843], ["O", 0.6706, 0.1153, 0.9214], ["O", 0.76, 0.9337, 0.8163], ["Si", 0.4501, 0.9896, 0.6619]]}, "definitions": "The barrier for holes is the channel's valence edge less the insulator's, and that for electrons is the insulator's conduction edge less the channel's. By our own rule, the glass's valence edge passes over one filled level for every 20 anions, which in oxides usually puts it 0.2 to 0.7 eV under the highest, and with nitrogen can put it further. Its conduction edge passes over up to as many empty levels that are spread over fewer than ten atoms.", "run_times": ["r²SCAN and HSE06 on the channel's crystal (8 atoms): 8 s on 16 vCPUs (Intel Xeon).", "melt, quench and vibrations of the glass with PET-MAD, 6 runs (130 atoms): 3,027 to 3,882 s each on 4 vCPUs (AMD EPYC).", "r²SCAN relaxation of the glass in the DFT code, 6 runs (130 atoms): 197 to 810 s each on 16 vCPUs (AMD EPYC, Intel Xeon).", "levels of the glass in the DFT code, once with HSE06 and twice with dielectric-dependent PBE0, 6 runs (130 atoms): 247 to 446 s each on 16 vCPUs (AMD EPYC).", "melt and quench of the insulator on the channel with PET-MAD, 10 runs (297 atoms): 1,254 to 2,133 s each on 16 vCPUs (AMD EPYC, Intel Xeon).", "r²SCAN relaxation of the stack in the DFT code, 10 runs (393 atoms): 290 to 465 s each on 16 vCPUs (Intel Xeon)."]}